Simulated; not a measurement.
{"formula": "AgSb2F11", "space_group": "I4/mcm", "property": "lattice thermal conductivity", "of": {"temperature_K": 300}, "method": {"name": "harmonic phonons by finite displacements in r²SCAN", "program": "Our DFT code for the forces and phonopy 4.13 for the interpolation, with our own scripts for the force constants and sums", "known_error": "In our tests of r²SCAN, 11 of 136 crystals with a measured structure had an imaginary mode, and in 7 crystals whose lowest mode was at 20i to 73i cm⁻¹, VASP's lay within 9 cm⁻¹ of it."}, "notes": ["Wavevectors q are in the reciprocal axes of the conventional cell.", "The values leave out spin–orbit coupling.", "The remaining notes are on the crystal's structure and ground state.", "r²SCAN puts Cu's and Ag's filled d levels too high, so such a compound's gap is typically 1 to 2 eV too narrow, and can close.", "With spin–orbit coupling a gap in r²SCAN is usually too narrow, so it needn't be nearer the real one than the gap without."], "values": {"conductivity_W_per_m_K": null}, "structure": {"cell": {"a": 9.122, "c": 10.527}, "sites": [["Ag", "4a", 0, 0, 0.25], ["Sb", "8h", 0.1594, 0.6594, 0], ["F", "4d", 0, 0.5, 0], ["F", "8h", 0.3032, 0.8032, 0], ["F", "32m", 0.0519, 0.2428, 0.3728]], "relaxed_in": "r²SCAN", "starting_structure": "a calculated one from the Alexandria database"}, "ground_state": {"method": "r²SCAN", "program": "our DFT code", "energy_above_hull_meV_per_atom": 18, "magnetic_order": "none"}, "notes_on_the_results": {"notes": ["No conductivity was calculated, since the Boltzmann equation needs every phonon to be real.", "There are imaginary modes at 3 of the 4 wavevectors that were calculated. The lowest calculated mode is 33i cm⁻¹ at the zone-boundary point q = (0, 0, 1). It has 95% of its kinetic energy on F. F moves furthest. So the crystal would distort at 0 K, unless zero-point motion prevents it. Heat can make such a structure stable, which harmonic phonons can't show."]}, "run_times": {"this_property": ["Our DFT code, r²SCAN single point (28 atoms, 4×4×4 k-mesh): 27 s on 4 vCPUs (AMD EPYC).", "Our DFT code, r²SCAN single point, 55 runs: from 17 s (28 atoms, 4×4×4 k-mesh) to 60 s (56 atoms, 32 k-points) on 16 vCPUs (AMD EPYC), summing to 33 min.", "Our DFT code, r²SCAN DFPT permittivity and Born charges with their ground state (28 atoms, 45 k-points, further k-points of its own for the field's response): 44 s on 16 vCPUs (AMD EPYC).", "phonopy, phonon spectrum and thermal properties from given force constants (28 atoms): 4 s on 4 vCPUs (AMD EPYC).", "phonopy, phonon density of states from given force constants (28 atoms): 2 s on 4 vCPUs (AMD EPYC).", "Together these used 9.0 vCPU-hours."]}}